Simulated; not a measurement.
{"title": "Selective deposition: binding and first reactions of Ru(dmbd)(CO)₃ [tricarbonyl(2,3-dimethylbutadiene)ruthenium] on bare C54-TiSi₂(001)", "notation": "A star marks what is bound to the surface. dmbd is 2,3-dimethylbutadiene and CO is carbonyl.", "series": [{"series": "Selective deposition: Ru(dmbd)(CO)₃ [tricarbonyl(2,3-dimethylbutadiene)ruthenium] on each surface", "what_changes": "the surface"}, {"series": "Selective deposition: each precursor on bare C54-TiSi₂(001)", "what_changes": "the precursor"}], "method": {"slab": "The slab was cut from the bulk crystal, with 4 atomic layers. The lowest 2 are held at the bulk's places. For this record DFT relaxed all but the 48 held atoms of the slab's 96 (Ti₃₂Si₆₄), in a periodic cell of 12.55 by 12.62 Å at 98° (1.57 nm²) that is 27.5 Å high.", "dft": "Plane-wave PAW DFT, with a cutoff of 540 eV (around which the plane waves fade out), a 3×3 mesh of k-points centred on Γ, Gaussian smearing of 0.2 eV and a dipole correction. Each gas is one molecule in a box, at the same cutoff. Structures were converged on r²SCAN+rVV10's own forces, to 0.03 eV/Å unless a doubt says otherwise, by our optimiser, in which a learned potential only chooses the next point. Each energy is then a single point with a search for lower electronic states, magnetic ones included. The values in optB88-vdW, rev-vdW-DF2 and RPBE are such single points on r²SCAN+rVV10's structures, and not those methods' own minima or saddles. RPBE has no dispersion term, so can put a state that dispersion binds, as it does a large adsorbed molecule, far too high.", "search_for_poses": "Poses of the whole molecule were proposed by the learned potential PET-MAD-S 1.6.0 and another learned potential, from 240 starts and by brief heating. DFT relaxed 7 of the lowest. The bound state is the lowest that stayed whole, of those and of the reactions' own starts, and a lower one may exist.", "search_for_reactions": "The sorts of reaction were chosen by rule, from the molecule's groups and the face's sites. Each was searched with the potential PET-MAD (PET-MAD-S 1.6, learned from r²SCAN without spin), with D3(BJ) added, from many docked starts at a few sites of each kind and from the lowest poses, by climbing from half-made bonds and by driving them. DFT followed the likeliest paths of the likeliest sorts, going by their tops and by how firmly their products are held. A product is its own path's, and a lower one may lie at another site. A saddle has a negative curvature in DFT, and was followed down on both sides. No barrier was searched for between the gas, the bound state and a path's own start. A lower path, or another reaction altogether, may exist.", "warnings": "The optimiser's points go through the program's interface for dynamics, which can warn of a trajectory's energy whenever the search jumps to an unrelated structure. A real change of electronic state at a given structure shows against its single point, and is then listed as a doubt.", "states": "All of these are r²SCAN+rVV10's, unless a key names another method. An atom's number is its place in the cell, and a bonded neighbour is any atom within about 1.3 times the sum of the covalent radii, which at a saddle can be a mere contact. Energies count from the surface before the step, with any arriving gas far away. An imaginary wavenumber is from DFT's curvature along a direction that the optimiser's model gave, so its size is a lower limit. Where a molecule has no bound empty level, its LUMO is a state of its box. A d band's centre is taken from 10 eV below the Fermi level to 5 eV above. The dipole is the whole cell's, and is positive where its positive end is on top. Lists of vibrations hold the other atoms still, and so can give a smaller imaginary one. Positions are those of the molecule and the atoms that hold it, with the vacuum along +z."}, "known_errors": ["This method's transition states missed our check against measurements: r²SCAN+rVV10 put 18 of 19, mostly of small molecules on silicon and metals, lower against the gas than experiments do, and was off by 0.38 eV on average (76% of their mean size, or 3.7 decades in a rate at 250 °C), and rev-vdW-DF2 by 0.30 eV (59%). A second check judged r²SCAN+rVV10's mean errors by pass marks that we fixed beforehand. Its measurements are mostly of small molecules, and its desorptions mostly of weakly bound ones, near 200 K. The 55 free-energy barriers to desorption from metals were 22% off, mostly too high, which passes, but is no better than guessing one value for all (rev-vdW-DF2 was 30% off, mostly too low, and misses). Without Au and Ag r²SCAN+rVV10's error is 32%, which would miss. The 31 on bare oxides and graphite were 18% off, which passes (rev-vdW-DF2 was 29% off, and misses). The 20 prefactors of desorption were 1.5 decades off, mostly too high, which only just passes, but is no better than guessing one value for all. The 16 free-energy barriers to a first reaction on metals were 26% off, mostly too low, which misses (rev-vdW-DF2 was 26% off, mostly too low, and misses). The 14 free-energy barriers to a layer's decomposition on metals were 51% off, mostly too high, which misses, and is no better than guessing one value for all (rev-vdW-DF2 was 50% off, and misses). The worst was four times too high, in a perfect layer that left its fragments no free site, and 3 more layers gave no value. The 10 chances that a precursor reacts at a collision were 4.2 decades off, too high in 8, which misses, and is no better than guessing one value for all (rev-vdW-DF2 was 4.0 decades off, too high in 8, and misses). About half of those references are our estimates from the dose that saturates a face, whereas the calculation is for its best site. The 12 chances that H₂ or CH₄ reacts at a collision with a metal were 1.6 decades off, too high in 12, which passes (rev-vdW-DF2 was 1.0 decades off, too high in 10, and passes). The 43 full layers' densities were 27% off, which misses. On metals the outcome was right for 42 of 43 molecules that react on heating, and 18 of 27 that leave whole, which misses. Another 5 of its slowest cases hadn't ended. No rate was checked for a precursor of Mo, Ru or Hf, on a native oxide, or for any precursor on a layer.", "In r²SCAN+rVV10, 39 bound states moved by 0.02 eV on average (1% of the binding), and by 0.2 eV at most. The tops of 34 fastest reactions moved by 0.11 eV (11% of the barrier): four were lower by 0.1 to 0.5 eV, and three were higher, the worst by 0.8 and 1.2 eV. Once a slower reaction's top fell by 0.5 eV, which made it the fastest. Both searches share their potentials and their rules for sites, so they can miss the same path.", "Outside the rates, energies are electronic ones, extrapolated to no smearing, with no zero-point, thermal or entropy terms and no spin–orbit coupling. They hold for this slab and coverage, and the slab's size wasn't varied for this case.", "The face is one ideal slab, without steps, defects or impurities other than any that its description names, and it carries one such molecule in each cell.", "These are calculated steps on ideal slabs, and no forecast of whether or where a film grows, even where the methods agree. A rule that we built on such steps called 22 of 50 published cases of selective deposition rightly (44%), where always saying “no selectivity” gets 25.", "The TiSi₂(001) slab isn't in its lowest form. The values here count from the slab as it was prepared, unless they say otherwise. We didn't test whether a state has taken a lower form."], "binding": {"value": {"quantity": "adsorption energy, which is negative where it binds. With its sign turned it's the barrier to desorption, if none lies in the way of adsorption", "eV": {"r²SCAN+rVV10": -3.18, "optB88-vdW": -2.83, "rev-vdW-DF2": -2.9, "RPBE": -0.58}, "agreement": "The slab's 3 methods with dispersion agree on the sign, and span 0.35 eV, or 11% of r²SCAN+rVV10's value. RPBE, without dispersion, has the same sign as r²SCAN+rVV10."}, "relaxed_poses_above_the_lowest_in_r²SCAN+rVV10_eV": "0.00, 0.00, 0.10, 0.16 (it reacted), 0.20 (it reacted), 0.54, 0.64. These are the relaxations' own energies, before any search for a lower magnetic state.", "held_by": "2 bonds between its O and the face's Ti, 4 bonds between its C and the face's Si, 1 bond between its Ru and the face's Si and 3 bonds between its C and the face's Ti", "shortest_distances_Å": {"its O to the face's Ti": 1.9, "its C to the face's Si": 1.9, "its Ru to the face's Si": 2.44}, "its_most_stretched_bond": "C–O, by 20%", "states": {"the surface alone": {"bonded_neighbours_Å": {"Ti75": "8 Si at 2.51 to 2.86", "Ti76": "8 Si at 2.51 to 2.85"}, "bader_charges_e": {"Ti75": 1.23, "Ti76": 1.23}, "work_function_eV": 3.84, "d_band_centres_from_the_fermi_level_eV": {"Ti75": 0.67, "Ti76": 0.67}, "dipole_e_Å": 0.05}, "the free molecule": {"bonded_neighbours_Å": {"Ru97": "C116 1.91, C114 1.91, C118 1.91, C103 2.20, C98 2.20, C101 2.21, C99 2.21", "O117": "C116 1.15", "O119": "C118 1.14"}, "bader_charges_e": {"Ru97": 0.87, "O117": -1.19, "O119": -1.19}, "homo_lumo_gap_eV": {"r²SCAN+rVV10": 4.22}}, "the bound molecule": {"bonded_neighbours_Å": {"Ti75": "O117 1.90, C116 2.24, 8 Si at 2.56 to 2.96", "Ti76": "O119 1.96, C118 2.27, 8 Si at 2.61 to 2.88", "Ru97": "C114 1.86, C118 2.08, C116 2.17, C98 2.21, C101 2.22, C99 2.24, C103 2.27, Si84 2.44", "O117": "C116 1.37, Ti75 1.90", "O119": "C118 1.31, Ti76 1.96"}, "bader_charges_e": {"Ti75": 1.47, "Ti76": 1.43, "Ru97": 0.66, "O117": -1.1, "O119": -1.18, "sum over the atoms from the gas": -3.52}, "work_function_eV": 3.88, "dipole_e_Å": 0.0}}, "vibrations": {"method": "r²SCAN+rVV10, harmonic, with imaginary wavenumbers written as negative", "moving_atoms": "C9H10O3RuSi3", "zero_point_energy_less_the_reactants_eV": -0.04, "wavenumbers_per_cm": [3191, 3125, 3114, 3105, 3092, 3057, 3056, 3020, 2998, 2798, 2018, 1510, 1500, 1489, 1469, 1465, 1446, 1404, 1397, 1393, 1333, 1250, 1220, 1186, 1107, 1045, 1040, 1011, 1000, 999, 971, 916, 895, 768, 734, 700, 695, 688, 592, 562, 550, 522, 507, 502, 473, 462, 450, 446, 436, 430, 386, 383, 361, 350, 337, 329, 286, 269, 259, 249, 241, 234, 219, 208, 192, 189, 165, 156, 147, 135, 118, 108, 92, 91, 78, 70, 60, 41]}, "positions_Å": "Ti75 9.41 5.50 12.44; Ti76 5.72 8.58 12.52; Ti80 10.39 10.25 12.54; Si84 8.46 8.01 12.58; Si95 11.45 7.65 12.47; Si96 7.53 10.71 12.53; Ru97 8.99 8.73 14.85; C98 8.56 10.10 16.53; C99 9.72 9.34 16.88; C100 9.72 8.46 18.09; C101 10.80 9.38 15.96; C102 12.07 8.61 16.14; C103 10.64 10.29 14.82; H104 7.66 9.94 17.12; H105 8.65 11.11 16.13; H106 8.70 8.25 18.41; H107 10.23 7.51 17.92; H108 10.23 8.97 18.91; H109 11.91 7.66 16.66; H110 12.79 9.19 16.72; H111 12.52 8.39 15.18; H112 11.60 10.35 14.26; H113 10.28 11.29 15.05; C114 8.01 7.34 15.60; O115 7.42 6.49 16.11; C116 10.05 7.23 13.70; O117 10.05 5.95 14.18; C118 7.26 9.43 13.95; O119 6.07 9.11 14.38"}, "reactions": [{"sort": "scission of one of its C–H bonds", "equation": "Ru(dmbd)(CO)₃ → C₉H₉O₃Ru* + H*, by C–H scission", "reacting_bonds": {"where_the_path's_search_began": "at a C bonded to one C and three H, over one Ti atom", "bonds_to_break": ["C102–H109"], "pairs_that_the_search_drew_together": ["H109–Ti74", "C102–Ti74"]}, "outcome": "One saddle was found on the path. DFT relaxed another start to a lower form of the product than the path's end, and that gives the reaction energy. No way to it was joined.", "doubts": ["Some of these results are doubtful; see the notes after them."], "values": [{"quantity": "barrier, from the bound molecule to the highest saddle", "eV": {"r²SCAN+rVV10": 1.17, "optB88-vdW": 1.12, "rev-vdW-DF2": 1.09, "RPBE": 1.53}, "agreement": "The slab's 3 methods with dispersion span 0.08 eV, or 7% of r²SCAN+rVV10's value."}, {"quantity": "energy of the highest saddle, from the reactants apart", "eV": {"r²SCAN+rVV10": -2.01, "optB88-vdW": -1.71, "rev-vdW-DF2": -1.81, "RPBE": 0.95}, "agreement": "The slab's 3 methods with dispersion agree on the sign, and span 0.30 eV, or 15% of r²SCAN+rVV10's value. RPBE, without dispersion, has the opposite sign to r²SCAN+rVV10."}, {"quantity": "reaction energy with all the products on the surface, from the reactants apart", "eV": {"r²SCAN+rVV10": -2.78, "optB88-vdW": -2.5, "rev-vdW-DF2": -2.53, "RPBE": 0.28}, "agreement": "The slab's 3 methods with dispersion agree on the sign, and span 0.28 eV, or 10% of r²SCAN+rVV10's value. RPBE, without dispersion, has the opposite sign to r²SCAN+rVV10."}], "states": [{"state": "the path's start", "is": "a minimum", "energy_eV": -3.0, "lengths_Å": {"C102–H109": 1.09, "H109–Ti74": 2.96, "C102–Ti74": 3.81}, "bonded_neighbours_Å": {"Ti74": "8 Si at 2.54 to 2.84", "C102": "H111 1.09, H109 1.09, H110 1.10, C101 1.50", "H109": "C102 1.09"}, "bader_charges_e": {"Ti74": 1.21, "C102": 0.05, "H109": -0.04, "sum over the atoms from the gas": -4.42}, "work_function_eV": 3.91, "dipole_e_Å": -0.03, "other_bonds_since_the_reactants": "Ti76–O117, Ti77–C114, Ti77–O115, Ti78–C116, Si82–C116, Si85–C114, Si94–Ru97, Si94–C114 and 2 more formed, and Ru97–C114 parted"}, {"state": "the saddle", "is": "a saddle", "energy_eV": -2.01, "lengths_Å": {"C102–H109": 1.59, "H109–Ti74": 1.8, "C102–Ti74": 2.45}, "imaginary_wavenumber_per_cm": 1052, "bonded_neighbours_Å": {"Ti74": "H109 1.80, C102 2.45, 8 Si at 2.58 to 2.91", "C102": "H111 1.09, H110 1.09, C101 1.46, Ti74 2.45", "H109": "Ti74 1.80"}, "bader_charges_e": {"Ti74": 1.33, "C102": -0.21, "H109": -0.25, "sum over the atoms from the gas": -4.79}, "work_function_eV": 3.8, "dipole_e_Å": 0.07, "other_bonds_since_the_reactants": "Ti76–O117, Ti77–C114, Ti77–O115, Ti78–C116, Si82–Ru97, Si82–C116, Si85–C114, Si87–Si92 and 4 more formed, and Si83–Si95, Si84–Si96 and Ru97–C114 parted"}, {"state": "the path's end", "is": "a minimum", "energy_eV": -2.41, "lengths_Å": {"C102–H109": 2.46, "H109–Ti74": 2.03, "C102–Ti74": 2.35}, "bonded_neighbours_Å": {"Ti74": "H109 2.03, C102 2.35, 8 Si at 2.61 to 2.91", "C102": "H110 1.09, H111 1.09, C101 1.45, Ti74 2.35", "H109": "Si90 1.57, Ti74 2.03"}, "bader_charges_e": {"Ti74": 1.4, "C102": -0.3, "H109": -0.7, "sum over the atoms from the gas": -5.34}, "work_function_eV": 3.95, "dipole_e_Å": -0.07, "other_bonds_since_the_reactants": "Ti76–O117, Ti77–C114, Ti77–O115, Ti78–C116, Si82–Ru97, Si82–C116, Si85–C114, Si87–Si92 and 5 more formed, and Ru97–C114 parted"}, {"state": "the products together on the surface", "bonded_neighbours_Å": {"Ti74": "C102 2.28, 8 Si at 2.55 to 2.90", "C102": "H111 1.09, H110 1.09, C101 1.45, Ti74 2.28", "H109": "Si90 1.67, Ti80 1.93"}, "bader_charges_e": {"Ti74": 1.37, "C102": -0.33, "H109": -0.68}, "work_function_eV": 3.96, "dipole_e_Å": -0.07}], "vibrations_at_its_top": {"method": "r²SCAN+rVV10, harmonic, with imaginary wavenumbers written as negative", "moving_atoms": "C9H10O3RuSi4", "zero_point_energy_less_the_reactants_eV": -0.16, "wavenumbers_per_cm": [3197, 3142, 3138, 3135, 3111, 3075, 3067, 3054, 3002, 1994, 1594, 1505, 1479, 1474, 1462, 1442, 1399, 1390, 1355, 1290, 1208, 1079, 1052, 1028, 1014, 1003, 983, 979, 969, 937, 878, 857, 831, 784, 744, 695, 649, 648, 589, 585, 545, 528, 525, 509, 499, 485, 470, 458, 439, 417, 403, 391, 379, 364, 346, 344, 327, 296, 280, 279, 273, 266, 258, 243, 234, 229, 214, 207, 205, 200, 194, 161, 159, 141, 125, 104, 88, 79, 62, 43, -1050]}, "positions_Å": {"the saddle": "Ti74 2.17 11.74 12.64; Ti76 5.92 8.69 12.44; Ti77 3.18 16.37 12.55; Ti78 6.72 13.12 12.36; Si82 4.65 11.13 12.30; Si85 6.19 15.78 12.51; Si94 3.87 13.75 12.43; Si96 7.86 10.82 12.47; Ru97 4.91 12.84 14.57; C98 4.33 13.70 16.51; C99 3.11 13.27 15.93; C100 1.96 14.21 15.84; C101 2.99 11.89 15.52; C102 1.73 11.36 15.02; C103 4.22 11.14 15.67; H104 4.44 14.77 16.67; H105 4.86 13.08 17.23; H106 2.29 15.24 15.74; H107 1.27 13.99 15.03; H108 1.39 14.13 16.78; H109 0.80 11.80 13.81; H110 0.88 11.75 15.58; H111 1.70 10.28 14.99; H112 4.26 10.16 15.20; H113 4.66 11.14 16.67; C114 4.74 15.08 13.55; O115 3.97 15.99 14.24; C116 6.09 11.41 13.40; O117 6.81 10.18 13.77; C118 6.58 13.24 15.29; O119 7.58 13.47 15.83", "the products together on the surface": "Ti74 2.22 11.70 12.64; Ti76 5.93 8.68 12.45; Ti77 3.18 16.34 12.54; Ti78 6.73 13.13 12.37; Ti80 -2.11 10.17 12.41; Si82 4.68 11.14 12.30; Si85 6.20 15.80 12.53; Si90 -0.59 12.29 12.42; Si94 3.94 13.72 12.44; Si96 7.88 10.83 12.47; Ru97 4.99 12.88 14.58; C98 4.32 13.72 16.52; C99 3.14 13.25 15.89; C100 1.96 14.15 15.79; C101 3.07 11.86 15.50; C102 1.91 11.29 14.86; C103 4.32 11.16 15.70; H104 4.39 14.79 16.67; H105 4.86 13.12 17.25; H106 1.33 13.95 14.92; H107 1.34 14.00 16.68; H108 2.26 15.20 15.76; H109 -1.07 11.25 13.63; H110 0.98 11.80 15.10; H111 1.83 10.22 15.01; H112 4.40 10.17 15.25; H113 4.77 11.20 16.69; C114 4.76 15.08 13.57; O115 3.95 15.99 14.23; C116 6.11 11.43 13.42; O117 6.82 10.19 13.77; C118 6.64 13.30 15.36; O119 7.61 13.56 15.91"}, "notes_on_the_results": {"doubts": ["By the path's start, Ti77–C114, Si85–C114, Si94–Ru97 and Si94–C114 formed, and Ru97–C114 parted too.", "By the saddle, Si83–Si95 parted too. The energies include that.", "By the path's end, Si82–Ru97 formed too. The energies include that."]}}, {"sort": "scission of its Ru–CO bond", "equation": "Ru(dmbd)(CO)₃ → Ru(dmbd)(CO)₂* + CO*", "reacting_bonds": {"where_the_path's_search_began": "with the molecule's Ru brought to a Ti atom bonded to eight Si and two Ti, and its C to a Si atom bonded to two Si and four Ti", "bonds_to_break": ["Ru97–C116"], "pairs_that_the_search_drew_together": ["Ru97–Ti78", "C116–Si82"]}, "outcome": "One saddle was found on the path.", "doubts": ["Some of these results are doubtful; see the notes after them."], "values": [{"quantity": "barrier, from the bound molecule to the highest saddle", "eV": {"r²SCAN+rVV10": 0.53, "optB88-vdW": 0.42, "rev-vdW-DF2": 0.46, "RPBE": 0.75}, "agreement": "The slab's 3 methods with dispersion span 0.11 eV, or 21% of r²SCAN+rVV10's value."}, {"quantity": "energy of the highest saddle, from the reactants apart", "eV": {"r²SCAN+rVV10": -2.65, "optB88-vdW": -2.41, "rev-vdW-DF2": -2.45, "RPBE": 0.17}, "agreement": "The slab's 3 methods with dispersion agree on the sign, and span 0.24 eV, or 9% of r²SCAN+rVV10's value. RPBE, without dispersion, has the opposite sign to r²SCAN+rVV10."}, {"quantity": "reaction energy with all the products on the surface, from the reactants apart", "eV": {"r²SCAN+rVV10": -3.26, "optB88-vdW": -2.94, "rev-vdW-DF2": -2.98, "RPBE": -0.32}, "agreement": "The slab's 3 methods with dispersion agree on the sign, and span 0.32 eV, or 10% of r²SCAN+rVV10's value. RPBE, without dispersion, has the same sign as r²SCAN+rVV10."}], "states": [{"state": "the saddle", "is": "a saddle", "energy_eV": -2.65, "lengths_Å": {"Ru97–C116": 2.36, "Ru97–Ti78": 2.73, "C116–Si82": 1.86}, "imaginary_wavenumber_per_cm": 259, "bonded_neighbours_Å": {"Ti78": "C116 2.24, 8 Si at 2.49 to 2.88", "Si82": "C116 1.86, Ti50 2.47, Ti74 2.56, Ti76 2.73, Ti78 2.87, Si60 2.51, Si94 2.62, Si92 2.63, Si68 2.90, Ru97 2.95", "Ru97": "C118 1.88, C103 2.16, C98 2.18, C101 2.23, C99 2.26, C116 2.36, C114 2.44, Si94 2.60, Si82 2.95", "C116": "O117 1.41, Si82 1.86, Si96 2.02, Ti78 2.24, Ti76 2.60, Ru97 2.36"}, "bader_charges_e": {"Ti78": 1.34, "Si82": 0.32, "Ru97": 0.51, "C116": -1.04, "sum over the atoms from the gas": -4.29}, "work_function_eV": 3.82, "dipole_e_Å": 0.06, "other_bonds_since_the_reactants": "Ti76–C116, Ti76–O117, Ti77–C114, Ti77–O115, Si85–C114, Si86–Si89, Si87–Si92, Si94–Ru97 and 3 more formed, and Si83–Si95, Si84–Si96 and Ru97–C114 parted"}, {"state": "the path's end", "is": "a minimum", "energy_eV": -3.26, "lengths_Å": {"Ru97–C116": 3.36, "Ru97–Ti78": 2.83, "C116–Si82": 1.93}, "bonded_neighbours_Å": {"Ti78": "C118 2.53, 8 Si at 2.57 to 2.95", "Si82": "C116 1.93, Ti50 2.56, Ti74 2.67, Ti78 2.73, Ti76 2.98, Ru97 2.64, Si94 2.65, Si92 2.70, Si60 2.74", "Ru97": "C118 1.88, C103 2.19, C98 2.19, C101 2.20, C99 2.23, C114 2.29, Si94 2.45, Si82 2.64", "C116": "O117 1.32, Si96 1.86, Si82 1.93, Ti76 2.17"}, "bader_charges_e": {"Ti78": 1.29, "Si82": 0.27, "Ru97": 0.32, "C116": -0.86, "sum over the atoms from the gas": -4.41}, "work_function_eV": 3.96, "dipole_e_Å": -0.07, "other_bonds_since_the_reactants": "Ti76–C116, Ti76–O117, Ti77–C114, Ti77–O115, Ti78–C118, Si82–Ru97, Si85–C114, Si86–Si89 and 3 more formed, and Ti76–Si96, Si83–Si95, Si84–Si96 and Ru97–C114 parted"}], "notes_on_the_results": {"doubts": ["By the path's start, Ti77–C114, Si85–C114, Si94–Ru97 and Si94–C114 formed, and Ru97–C114 parted too. The energies include that.", "By the saddle, Si83–Si95 parted too. The energies include that.", "By the path's end, Si82–Ru97 formed, and Si84–Si96 parted too. The energies include that."]}}], "other_sorts_that_were_searched": [{"sort": "scission of its Ru–dmbd bond", "equation": "Ru(dmbd)(CO)₃ → Ru(CO)₃* + dmbd*", "outcome": "The potential ranked it behind those above, so DFT didn't follow it."}], "rates": {"about": "Rates are by transition-state theory, from each named method's energies on r²SCAN+rVV10's structures, with a value for each temperature. The spread is the range of the methods' logarithms. rev-vdW-DF2 and optB88-vdW are close kin, so their agreement shows little. Gases are ideal, with their translation, rigid rotation, symmetry number and spin. Calculated vibrations are r²SCAN+rVV10's harmonic ones, of the whole molecule and of the surface's light atoms that it engages. A small imaginary one counts as real, and any under 50 cm⁻¹ is raised to that. Every site is taken to cover 0.2 nm², to match the calculated one, to ignore its neighbours and to trap each molecule that strikes it while it's empty. Desorption follows from that by detailed balance. “At once” marks a constant over kT/h, about 10¹³ s⁻¹, where this theory fails and no spread is given. A reaction's rate is how fast an unreacted site is converted for good, if that were its only reaction. A product can fall back until its by-product leaves, or until a further step uses it up, which is assumed to take a second. Only the time that a site spends unreacted is counted, so a rate can exceed that step's. An H atom that splits off an arriving molecule on a metal is assumed not to return. The rate includes the wait for a molecule, so it can't exceed the collisions, and methods that all reach that limit may still differ on the barrier. Tunnelling, other conformers and a weakly bound molecule's free gliding are left out, so the spread isn't the whole error. These are single steps on an ideal face, and not rates of growth.", "celsius": [150, 250, 350, 450], "gas_pressure_Pa": 10, "log10_collisions_with_a_site_per_second": [4.2, 4.1, 4.1, 4.1], "the_whole_molecule": {"vibrations": "calculated", "entropy_of_adsorption_J_per_mol_K_at_250_C_and_1_bar": -263, "desorption": {"log10_prefactor_per_second_at_250_C": 21.7, "arrhenius_activation_energy_eV_at_250_C": {"r²SCAN+rVV10": 3.19, "rev-vdW-DF2": 2.92, "optB88-vdW": 2.84}, "log10_rate_constant_per_second": {"r²SCAN+rVV10": [-16.3, -9.1, -4.1, -0.6], "rev-vdW-DF2": [-13.1, -6.4, -1.9, 1.3], "optB88-vdW": [-12.2, -5.7, -1.3, 1.8], "spread": [4.1, 3.4, 2.8, 2.4]}}, "log10_share_of_sites_taken_if_it_did_not_react": {"r²SCAN+rVV10": [0.0, 0.0, 0.0, 0.0], "rev-vdW-DF2": [0.0, 0.0, 0.0, 0.0], "optB88-vdW": [0.0, 0.0, 0.0, 0.0], "spread": [0.0, 0.0, 0.0, 0.0]}}, "reactions": [{"equation": "Ru(dmbd)(CO)₃ → C₉H₉O₃Ru* + H*, by C–H scission", "note": "By r²SCAN+rVV10 at 150 °C its H could return within a second, so its rate holds only if that H is carried off.", "vibrations": "calculated", "over_its_transition_state_from_the_bound_molecule": {"log10_prefactor_per_second_at_250_C": 11.5, "arrhenius_activation_energy_eV_at_250_C": {"r²SCAN+rVV10": 1.04, "rev-vdW-DF2": 0.97, "optB88-vdW": 0.99}, "log10_rate_constant_per_second": {"r²SCAN+rVV10": [-0.9, 1.5, 3.1, 4.3], "rev-vdW-DF2": [0.0, 2.2, 3.7, 4.8], "optB88-vdW": [-0.2, 2.0, 3.5, 4.7], "spread": [0.9, 0.7, 0.6, 0.5]}}, "log10_reverse_rate_constant_per_second": {"r²SCAN+rVV10": [3.9, 5.7, 6.9, 7.7], "rev-vdW-DF2": [4.5, 6.1, 7.3, 8.1], "optB88-vdW": [3.7, 5.5, 6.8, 7.6], "spread": [0.8, 0.6, 0.5, 0.5]}, "log10_chance_that_a_colliding_molecule_reacts_before_it_leaves": {"r²SCAN+rVV10": [0.0, 0.0, 0.0, 0.0], "rev-vdW-DF2": [0.0, 0.0, 0.0, 0.0], "optB88-vdW": [0.0, 0.0, 0.0, 0.0], "spread": [0.0, 0.0, 0.0, 0.0]}}, {"equation": "Ru(dmbd)(CO)₃ → Ru(dmbd)(CO)₂* + CO*", "note": "By r²SCAN+rVV10 at 150 °C its product mostly falls back, so its rate rests on the assumed further step, and would be higher if that is quicker, as when its parts move apart on the metal or one of them desorbs.", "vibrations": "calculated", "over_its_transition_state_from_the_bound_molecule": {"log10_prefactor_per_second_at_250_C": 12.4, "arrhenius_activation_energy_eV_at_250_C": {"r²SCAN+rVV10": 0.53, "rev-vdW-DF2": 0.46, "optB88-vdW": 0.42}, "log10_rate_constant_per_second": {"r²SCAN+rVV10": [6.1, 7.3, 8.1, 8.7], "rev-vdW-DF2": [6.9, 8.0, 8.7, 9.2], "optB88-vdW": [7.4, 8.3, 9.0, 9.5], "spread": [1.3, 1.0, 0.9, 0.8]}}, "log10_reverse_rate_constant_per_second": {"r²SCAN+rVV10": [6.1, 7.5, 8.4, 9.1], "rev-vdW-DF2": [7.1, 8.2, 9.0, 9.6], "optB88-vdW": [7.0, 8.2, 9.0, 9.6], "spread": [1.0, 0.7, 0.6, 0.5]}}]}, "notes_on_the_results": {"doubts": ["This four-layer slab takes a slight (2×1) distortion, which is calculated and not a measured one."]}, "run_times": ["placing of the adsorbate's starts, by geometry alone: 5 s on 4 vCPUs (Intel Xeon).", "relaxations with a learned potential, and not DFT, 2 runs (119 atoms): 2 to 40 s each on one shared H100.", "anneals by molecular dynamics, and relaxations with a learned potential, and not DFT, 3 runs (119 atoms): 28 to 63 s each on one shared H100.", "search for poses with the learned potential PET-MAD-S 1.6.0 and D3 (119 atoms): 1,487 s on 16 vCPUs (AMD EPYC).", "r²SCAN+rVV10 relaxation, with the learned potential PET-MAD choosing the steps, 9 runs (96 to 119 atoms): 240 to 1,015 s each on 16 vCPUs (AMD EPYC, Intel Xeon).", "r²SCAN+rVV10 single point, with a search for lower electronic states, 9 runs (96 to 119 atoms): 1,147 to 4,077 s each on 16 vCPUs (AMD EPYC, Intel Xeon).", "r²SCAN+rVV10 relaxation of a molecule in the DFT code, with the learned potential PET-MAD choosing the steps (23 atoms): 43 s on 16 vCPUs (AMD EPYC).", "r²SCAN+rVV10 single point of a molecule in the DFT code, with a search for lower electronic states (23 atoms): 45 s on 16 vCPUs (AMD EPYC).", "search for the step's paths with the learned potential PET-MAD and D3(BJ), 3 runs (119 atoms): 2,676 to 7,190 s each on 32 vCPUs (AMD EPYC).", "r²SCAN+rVV10 search for saddles and their ends in the DFT code, with the learned potential PET-MAD choosing the steps, 2 runs (119 atoms): 1,732 to 1,975 s each on 32 vCPUs (AMD EPYC).", "rev-vdW-DF2 single point of a molecule in the DFT code, with a search for lower electronic states (23 atoms): 19 s on 16 vCPUs (AMD EPYC).", "optB88-vdW single point of a molecule in the DFT code, with a search for lower electronic states (23 atoms): 19 s on 16 vCPUs (AMD EPYC).", "RPBE single point of a molecule in the DFT code, with a search for lower electronic states (23 atoms): 17 s on 16 vCPUs (AMD EPYC).", "rev-vdW-DF2 single point, with a search for lower electronic states, 3 runs (96 to 119 atoms): 506 to 830 s each on 16 vCPUs (AMD EPYC, Intel Xeon).", "optB88-vdW single point, with a search for lower electronic states, 3 runs (96 to 119 atoms): 662 to 900 s each on 16 vCPUs (AMD EPYC, Intel Xeon).", "RPBE single point, with a search for lower electronic states, 3 runs (96 to 119 atoms): 437 to 598 s each on 16 vCPUs (AMD EPYC).", "rev-vdW-DF2 single points on 3 structures in the DFT code, with a search for lower electronic states, 2 runs (119 atoms): 1,663 to 1,812 s each on 16 vCPUs (AMD EPYC).", "optB88-vdW single points on 3 structures in the DFT code, with a search for lower electronic states, 2 runs (119 atoms): 2,561 to 2,928 s each on 16 vCPUs (AMD EPYC, Intel Xeon).", "RPBE single points on 3 structures in the DFT code, with a search for lower electronic states, 2 runs (119 atoms): 1,331 to 1,770 s each on 16 vCPUs (AMD EPYC).", "r²SCAN+rVV10 force constants by finite differences in the DFT code, 40 runs (23 to 119 atoms): 676 to 7,113 s each on 16 vCPUs (AMD EPYC, Intel Xeon)."]}